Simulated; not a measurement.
{"formula": "Hf2TiS6", "space_group": "C2/m", "property": "point defect", "of": {"defect": "Nb on Hf's site"}, "method": {"name": "r²SCAN+rVV10 supercell at one k-point, searched from several starting structures in PBEsol, corrected for its size, and set against HSE06's band edges", "program": "VASP 6.6.1, with our DFT code for the band edges and the permittivity, our DFT code for the search for higher spins, and pydefect 0.10.1 for the correction"}, "notes": ["Charges from +1 to −1 were calculated, in a supercell of 54 atoms whose images lie 10.7 Å apart. There, at one mean-value k-point, away from Γ, VASP relaxed ten defect structures with PBEsol, and then, with r²SCAN+rVV10, the best at each charge that the defect held. A relaxation stops, often at its first step in the second functional, once it is predicted to gain under 4 meV more in the first or 8 meV in the second, and that gain is counted. One that runs out of steps may have up to 50 meV left. The size correction (after Kumagai and Oba) uses a static permittivity of 6 to over 200 by axis.", "Where Nb has a partly filled d or f shell, its levels are less sure, since r²SCAN misplaces such a shell."], "caution": "Some of these results are doubtful; see the notes after them.", "values": {"host_band_gap_eV": 1.31, "stable_charges": null, "transition_levels": [{"charges": "+1/0", "above_valence_band_eV": 0.87, "below_conduction_band_eV": 0.44}, {"charges": "0/-1", "above_valence_band_eV": null, "below_conduction_band_eV": null}], "formation_energy_with_fermi_level_at_valence_band_top_eV": {"+1": -0.31, "0": 0.56, "-1": null}, "formation_energy_with_fermi_level_in_mid_gap_eV": 0.34, "growth_for_these_energies": {"favours_the_defect": "most", "chemical_potentials_from_elements_at_0_K_eV": {"Nb": -3.26, "Hf": -5.0}, "in_equilibrium_with": ["the phases into which the crystal would decompose, in its place", "solid HfS₂ from the Materials Project", "solid TiS₂ from the Materials Project", "solid NbS₃ from the Materials Project", "solid TiNb₄S₈ from the Materials Project"]}, "unpaired_electrons": {"+1": 0, "0": 1, "-1": null}, "capture_of_a_carrier": {"charge_before": 0, "captures": "hole", "zero_phonon_line_eV": 0.87, "relaxation_energy_eV": 0.33, "mean_phonon_energy_meV": 35, "huang_rhys_factor": 9.6, "classical_barrier_to_nonradiative_capture_eV": 0.22, "emission_peak_if_radiative_eV": 0.54, "emission_width_at_300_K_eV": 0.33}}, "structure": {"cell": {"a": 13.21, "b": 3.564, "c": 8.495, "beta": 105.65}, "sites": [["Hf", "4i", 0.3342, 0, 0.6719], ["Ti", "2a", 0, 0, 0], ["S", "4i", 0.0262, 0, 0.2949], ["S", "4i", 0.306, 0, 0.3623], ["S", "4i", 0.3689, 0, 0.9778]], "relaxed_in": "r²SCAN+rVV10", "starting_structure": "a calculated one from the Alexandria database"}, "ground_state": {"method": "r²SCAN+rVV10", "program": "our DFT code", "energy_above_hull_meV_per_atom": 14, "magnetic_order": "none"}, "notes_on_the_results": {"notes": ["Aligned by the mean electrostatic potential, HSE06's valence-band top lies 0.28 eV below r²SCAN+rVV10's, and its conduction-band bottom 0.31 eV above r²SCAN+rVV10's, whose gap is 0.71 eV with the supercell's settings. These values leave out spin–orbit coupling, which hardly changes the ground state's gap. Unless it is said below, a deep level stays put while those edges move, so its depth changes by that edge's shift.", "At a charge of +1, it has 6 S at 2.43 to 2.54 Å, where Hf had 6 S at 2.51 to 2.56 Å. At a charge of 0, with one unpaired electron and 79% of the atoms' spin on one Nb and one Ti, it has 6 S at 2.44 to 2.60 Å, where Hf had 6 S at 2.51 to 2.56 Å. At a charge of −1, it has 6 S at 2.45 to 2.58 Å, where Hf had 6 S at 2.51 to 2.56 Å.", "These energies put the crystal 14 meV per atom above its competing phases of other formulas, which is within the functional's error, so it is taken as level with them, which narrows the chemical potentials' range or fixes them.", "Where a closed shell's last filled and first empty orbitals lay close in energy and were at least partly localised, our DFT code relaxed it in r²SCAN+rVV10 both without spin and as a triplet. For the charge of −1, where they lay 0.07 eV apart, the triplet puts an electron into the conduction band, and so isn't counted as a state of the defect; its total energy is 0.16 eV lower than the closed shell's. With the true, wider gap the defect might hold such a triplet, so the spin at −1 is unsure in r²SCAN+rVV10. No state with opposed spins and no net moment was sought.", "For the charge of −1 the higher spin is passed over only for how its spread carriers are counted. With the true, wider gap the defect might hold them otherwise than in r²SCAN+rVV10, and that spin might then be the lower. So the energy at a charge of −1 turns on that, and isn't settled. That leaves the list of stable charges and the level (0/−1) unsettled.", "At a charge of 0 the defect can capture a hole from the valence-band top, which frees 0.87 eV. The atoms then move, by 1.5 amu^½ Å in mass-weighted distance, and give 0.33 eV to phonons, so the emission peaks at 0.54 eV. Of that relaxation, 0.22 eV is the correction for the cell's size, mostly for the ions' polarisation beyond it. The motion and its forces are only those within the cell. By the forces that set off that motion, the phonons' mean energy is 35 meV, and so the Huang–Rhys factor is 9.6. That makes the band 0.25 eV wide at half its height in the cold, and 0.33 eV at 300 K. The two states' parabolas cross 0.22 eV up, which is the classical barrier to capture without light. Any error in HSE06's gap passes into these energies. Stiff modes rule the phonons' mean energy, so the Huang–Rhys factor is a lower bound. This isn't the light of a transition within Nb's own d or f shells, which wasn't calculated. In our tests in GaN, this method's emission peaks were 0.15 to 0.9 eV too low.", "These numbers aren't settled, and are only for information. The charges that came out stable are +1, 0 and −1. With the Fermi level at the valence-band top, the formation energy came out at 1.74 eV at a charge of −1. Counted from the valence-band top, the runs put the level (0/−1) at 1.18 eV.", "With the Fermi level less than 0.31 eV above the valence-band top its energy is below zero, so it would form until it had pushed the Fermi level back.", "Each charge's spin was chosen at a k-point that splits degenerate levels, and in PBEsol unless another came close there or a triplet was run as above, so a higher one may be the true one. Only the nearest neighbours are listed, so longer bonds may be left out.", "The remaining notes are on the crystal's structure and ground state.", "At its size, the gap in r²SCAN+rVV10 is typically 20 to 40% too narrow, by our tests, and can be under half the real one."], "on_the_method": {"known_error": "Twenty donors' levels were 0.15 eV from measured ones on average, but the seven deeper than 0.1 eV were 0.4 off and the worst 1.4; formation energies were 0.5 eV off for Schottky and Frenkel pairs, nearly all in halides, and a like calculation of neutral oxygen vacancies was 0.8 eV off."}}, "run_times": {"this_property": ["Our DFT code, r²SCAN single point, 2 runs (9 atoms): 7 s (60 k-points) and 16 s (225 k-points) on 4 vCPUs (AMD EPYC).", "Our DFT code, r²SCAN single point with band energies (9 atoms, 120 k-points, bands at 206 k-points): 10 s on 16 vCPUs (AMD EPYC).", "Our DFT code, r²SCAN single point with band energies (9 atoms, 120 k-points, bands at 52 k-points): 15 s on 4 vCPUs (AMD EPYC).", "Our DFT code, HSE06 single point with band energies (9 atoms, 96 k-points, bands at 8 k-points): 60 min on 16 vCPUs (AMD EPYC).", "Our DFT code, r²SCAN single point with band energies (9 atoms, 135 k-points, bands at 4 k-points): 9 s on 4 vCPUs (AMD EPYC).", "Our DFT code, r²SCAN DFPT Γ-point phonons, permittivity and Born charges with their ground state (9 atoms, 225 k-points, further k-points of its own for the field's response): 67 s on 16 vCPUs (AMD EPYC).", "Our DFT code, r²SCAN DFPT Γ-point phonons with their ground state (9 atoms, 960 k-points): 1.7 min on 16 vCPUs (AMD EPYC).", "pydefect, finite-size charge corrections, 19 runs: 2 to 4 s each on 4 vCPUs, summing to 56 s.", "Our DFT code, r²SCAN+rVV10 relaxation of a supercell's atoms, to compare its spins, 2 runs (54 atoms, 1 k-point, 2 steps): 53 s and 2.1 min (spin-polarised) on 4 vCPUs (Intel Xeon).", "Its runs, timed or not, include those on the perfect crystal, and any on an element, but not those behind its hull of competing phases."]}}